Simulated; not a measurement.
{"formula": "LaMgSn", "space_group": "P6_3/mmc", "property": "electric field gradients and quadrupole couplings", "method": {"name": "r²SCAN", "program": "dft", "known_error": "In our tests on 74 crystals, 83 quadrupole couplings of various elements lay typically 10% from the measured ones, and within 25% four times in five, though small ones can be far off."}, "notes": ["The gradients are for atoms at rest. Vzz is the tensor's principal value of largest size. A coupling is the size of eQVzz/h, for the isotope's tabulated quadrupole moment Q (Stone, IAEA, INDC(NDS)-0833, 2021). A site's number counts its element's sites in the structure's order.", "Spin–orbit coupling is left out, which can move the gradients at and beside Sn. In our tests it moved some heavy elements' by next to nothing, and Bi's in Bi₂Se₃ by over half."], "caution": "Some of these results are doubtful; see the notes after them.", "structure": {"cell": {"a": 4.833, "c": 17.053}, "sites": [["La", "2a", 0, 0, 0], ["La", "2b", 0, 0, 0.25], ["Mg", "4f", "1/3", "2/3", 0.1461], ["Sn", "4f", "1/3", "2/3", 0.6142]], "relaxed_in": "r²SCAN", "starting_structure": "a calculated one from the Alexandria database"}, "values": {"sites": {"La1": {"Vzz_1e21_V_per_m2": -2.25, "asymmetry": 0.0, "Vzz_axis": "along c", "isotope": "139La", "quadrupole_coupling_size_MHz": 11.2, "highest_NQR_line_MHz": 2.4}, "La2": {"Vzz_1e21_V_per_m2": 0.88, "asymmetry": 0.0, "Vzz_axis": "along c", "isotope": "139La", "quadrupole_coupling_size_MHz": 4.36, "highest_NQR_line_MHz": 0.935}, "Mg": {"Vzz_1e21_V_per_m2": 0.63, "asymmetry": 0.0, "isotope": "25Mg", "quadrupole_coupling_size_MHz": 3.02, "highest_NQR_line_MHz": 0.906}, "Sn": {"Vzz_1e21_V_per_m2": 0.73, "asymmetry": 0.0}}}, "ground_state": {"method": "r²SCAN", "program": "dft", "energy_above_hull_meV_per_atom": 19, "magnetic_order": "none"}, "notes_on_the_results": {"notes": ["At Mg and Sn, a coarser mesh of k-points may change the gradient by up to a quarter, or by 0.04 × 10²¹ V/m² where it is small.", "The remaining notes are on the crystal's structure and ground state.", "The crystal lies 19 meV per atom above another structure of this formula, one built by analogy with a form of PrMgSn, in space group I4/mmm."]}, "run_times": {"this_property": ["r²SCAN single point with electric field gradients (12 atoms, 676 k-points): 6 s on 16 vCPUs (AMD EPYC).", "r²SCAN single point with electric field gradients (12 atoms, 300 k-points): 23 s on 4 vCPUs (Intel Xeon).", "Together these used 3.1 vCPU-minutes."]}}